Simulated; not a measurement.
{"formula": "CsSrFeF6", "space_group": "Imma", "property": "altermagnetism and spin splitting", "method": {"name": "r²SCAN+U (U = 2.5 eV on Fe)", "program": "dft", "known_error": "Its classing of a given order agreed with a second analysis for all 137 antiferromagnets in our tests, and r²SCAN overstated the largest splitting by 40% in the one metal that we set against photoemission (Yang et al., arXiv:2405.12575)."}, "notes": ["The remaining notes are on the crystal's structure and ground state.", "In our tests on five chlorides and bromides, the gap in r²SCAN with a U was up to 1.5 eV too narrow. We have tested no fluoride, whose gap may be several eV too narrow.", "r²SCAN+U can choose the wrong magnetic order, or give one to a crystal that really has none."], "values": {"is_altermagnet": true, "largest_spin_moment_within_a_sphere_μB": 4.06, "wave_type": "d", "mean_splitting_in_the_top_1_eV_of_filled_states_eV": 0.013, "mean_splitting_in_the_bottom_1_eV_of_empty_states_eV": 0.005, "largest_splitting_in_those_filled_states_eV": 0.099, "is_clearly_below_other_sorts_of_order": true, "best_other_order_less_best_altermagnet_meV_per_magnetic_atom": 0.5}, "structure": {"cell": {"a": 7.631, "b": 8.113, "c": 10.364}, "sites": [["Cs", "4e", 0, 0.25, 0.5992], ["Sr", "4a", 0, 0, 0], ["Fe", "4c", 0.25, 0.25, 0.25], ["F", "4e", 0, 0.25, 0.1993], ["F", "4e", 0, 0.25, 0.8857], ["F", "16j", 0.2256, 0.0828, 0.3796]], "relaxed_in": "r²SCAN+U (U = 2.5 eV on Fe)", "starting_structure": "a calculated one from the Alexandria database"}, "ground_state": {"method": "r²SCAN+U", "program": "dft", "energy_above_hull_meV_per_atom": 29, "magnetic_order": "antiferromagnetic"}, "notes_on_the_results": {"notes": ["In the calculated order, spins are opposed in all of the Fe–Fe pairs at 3.82 Å. The real crystal's pattern can be another.", "It is an altermagnet, of d-wave type. No translation or inversion takes one spin's atoms to the other's, but a twofold rotation does. So the two spins' bands are split, with a sign that changes across two surfaces through Γ. Of the orders that were searched, the best that isn't an altermagnet lies 0.5 meV per Fe higher. That compares the best order of each sort on the structure and k-points of the search's rougher runs, and so leaves out what each gains by relaxing. An order that alternates from cell to cell is no altermagnet. For each of the 4 distinct ways to double the cell, the one that is most like this order was also run, with no atom moved from this order's own relaxed structure. The lowest of those, which alternates across the (011) planes, lies 0.5 meV per Fe higher. The energy that is given for the best other order counts the lowest of the doubled cells too.", "The splittings leave out spin–orbit coupling, and are between each band and the same band of the other spin at its k-point. A mean splitting is over a mesh of 251 k-points that is skewed to keep off the planes where symmetry allows no splitting. The largest splitting found in the top 1 eV of the filled states is 0.099 eV, between −0.10 and 0.00 eV from the valence top, at the zone-boundary point k = (0.5, 0, 0.5). Bands are paired in order of energy, which understates a splitting where they cross. Here k is in the reciprocal axes of the conventional cell."]}, "run_times": {"this_property": ["r²SCAN+U single point with band energies (18 atoms, 5×5×5 k-mesh, bands at 125 k-points, spin-polarised): 48 s on 16 vCPUs (Intel Xeon).", "r²SCAN+U single point, 5 runs (spin-polarised): from 18 s to 43 s (both of those: 36 atoms, 32 k-points) on 16 vCPUs (Intel Xeon), summing to 2.3 min.", "Together these used 49 vCPU-minutes."]}}